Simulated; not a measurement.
{"property": "adsorption energy", "adsorbate": "Cl", "adsorbate_name": "chlorine atom", "adsorbate_formula": "Cl", "surface": "θ-TaN(0001), with a full layer of NH in the places of the next N", "series": ["Adsorption of single atoms on θ-TaN(0001), with a full layer of NH in the places of the next N, changing the element", "Adsorption of Cl on NHx-ended nitrides, changing the nitride"], "definition": "The energy of the slab with one adsorbate, less those of the relaxed clean slab and the free adsorbate, so that a negative one means binding. It has no zero-point, thermal or spin–orbit term.", "method": "Plane-wave PAW DFT, with a dipole correction and Gaussian smearing of 0.2 eV, extrapolated to none. r²SCAN+rVV10 relaxed the slabs at a cutoff of 570 eV with a shifted 2×2 mesh, and their energies are single points with a shifted 3×3 mesh. rev-vdW-DF2 and vdW-DF2 each relaxed the lowest structure and its references again, with no search of its own (so a looser form may be lower in it) and with the slab scaled to its own lattice, at 510 eV (570 for vdW-DF2). The free adsorbate is in a box, at Γ with 0.01 eV of smearing. The DFT code's cutoffs are the middle of a smooth edge, and its single points have its search for lower electronic states. Its runs with the adsorbate are spin-polarised, with a free moment.", "slab": "The slab was cut from the bulk crystal, with 7 atomic layers, and Ta outermost on both sides. The lowest 3 are held at the bulk's places. Its cell has 48 Ta, 48 N and 12 H, and one adsorbate on one side, which is 1.12 per nm².", "search": "The learned potential PET-MAD with D3 and another learned potential proposed poses from 128 starts and 8 further moves. DFT took a few steps in 7 trials, and went on to relax 4. The search didn't look for reactions with the surface or for sites beneath it, which may lie lower. Starts were put in contact, so a barrier may lie between the gas and a structure here.", "known_errors": "This sort of face wasn't checked against measurements. On others r²SCAN+rVV10 mostly bound small adsorbates too strongly, with mean errors of 23% for atoms, radicals and CO on bare metals, 31% for other molecules there and 41% on bare conducting compounds. Against the RPA on its own structures, on Cu, Ru, Mo and TiN, r²SCAN+rVV10 bound molecules more strongly by 0.42 eV on average (44%, in 38 cases), and atoms and radicals by 0.45 eV (12%, in 17). rev-vdW-DF2 did so by 21% and 13%. In 70 random cases, two searches that were at least as thorough as this one differed by over 0.05 eV in five (by up to 1.2 eV, or about 50%), and in a sixth only one of them found a minimum with the molecule whole. So a lower structure is missed in a few per cent or more. In 25 cases, 1.3 to 2 times the area moved the energy by 0.02 eV on average (1%), and 0.19 at most. On ten metallic faces two more held layers moved CO's and O's energies by 0.06 eV on average (2%), and by 0.13 at most.", "notes": ["θ-TaN has the structure of WC, and isn't the usual hexagonal phase, ε. Barrier films are mostly cubic or amorphous. The full, ordered layer is an idealised ending.", "Relaxed again without the adsorbate, the slab ended magnetic, and 0.07 eV below its first state in r²SCAN+rVV10, and the energies count from that lower one."], "adsorption_energy_eV": {"r²SCAN+rVV10": -2.61, "rev-vdW-DF2": -2.48, "vdW-DF2": -2.2}, "agreement": "The 3 functionals agree on the sign. They span 0.41 eV, or 16% of r²SCAN+rVV10's value.", "the_same_from_half_of_Cl2_eV": {"r²SCAN+rVV10": -1.3, "rev-vdW-DF2": -1.06, "vdW-DF2": -1.06}, "in_r²SCAN+rVV10": {"geometry": {"about": "A bond here is a distance within 0.4 Å of the sum of two covalent radii, or 0.3 Å with H.", "binding": "No atom of it is within bonding distance of the surface. It accepts 3 hydrogen bonds.", "hydrogen_bonds_ang": [{"surface N–H···Cl": 2.09}, {"surface N–H···Cl": 2.24}, {"surface N–H···Cl": 2.25}], "height_of_its_lowest_Cl_over_the_outermost_N_ang": 2.65, "largest_move_in_the_slab_but_for_H_ang": {"N": 0.06}, "shortest_distance_to_its_periodic_images_ang": 10.15}, "parts_of_the_energy_eV": {"straining_the_slab": 0.26, "joining_the_two_in_those_shapes": -2.87}, "rVV10's_term_within_the_whole_eV": -0.11, "bader_charges_e": {"net_on_the_adsorbate's_atoms": -0.76, "at_its_closest_bonds_before_and_after": {"surface H (which had bonds to 1 N)": [0.36, 0.47]}}, "work_function_clean_and_covered_eV": [2.88, 5.3], "d_band_centre_of_the_clean_site_from_the_fermi_level_eV": {"Ta": 2.13}, "moments_muB": {"free_adsorbate": 1.0, "clean_slab": 0.62, "slab_with_the_adsorbate": 1.65, "of_which_on_the_adsorbate_by_hirshfeld": 0.02, "largest_on_an_atom_of_the_slab": {"Ta": 0.52}}, "vibrations": {"about": "Harmonic and unscaled. The slab is fixed. Modes against the surface are rough, and those under 100 cm⁻¹ aren't listed.", "adsorbed_per_cm": [175], "change_of_zero_point_energy_on_adsorption_eV": 0.02}, "other_relaxed_structures": [{"binding": "No atom of it is within bonding distance of the surface. It accepts 3 hydrogen bonds.", "energy_from_the_same_zero_eV": -2.58}], "structure": {"about": "In Å, from the slab's nearest atom, with z along the outward normal.", "cell_ang": [[10.15, 0.0, 0.0], [-5.075, 8.79, 0.0], [0.0, 0.0, 28.0]], "adsorbate": ["Cl -0.62 1.10 1.67"], "nearest_atoms_of_the_slab": ["H 0.00 0.00 0.00", "H 0.02 2.44 0.00", "H -2.13 1.20 0.00", "N 0.12 -0.21 -1.02", "N 0.13 2.66 -1.01", "N -2.37 1.22 -1.01", "H 2.55 1.20 0.03", "H -2.32 -1.62 0.03", "H -2.34 4.06 0.04", "Ta -0.71 1.23 -2.23"]}}, "as_the_other_functionals_relaxed_it": {"rev-vdW-DF2": {"lattice_longer_by_percent": 0.3, "distance_from_its_Cl_to_Ta_ang": 3.93}, "vdW-DF2": {"lattice_longer_by_percent": 2.7, "distance_from_its_Cl_to_Ta_ang": 4.02}}, "orbital_levels_from_the_vacuum_eV": {"about": "An empty level within 1.2 eV of the vacuum is left out.", "r²SCAN+rVV10": {"free_adsorbate": {"highest_filled": -8.41, "lowest_empty": -7.13}}}, "runs_below": "They are those on the slab with its adsorbate, and any that ran out of memory. The references' had like inputs, and are left out with their warnings. The first steps were stopped after six on purpose, which the DFT code can call a failure.", "run_times": ["relaxations with a learned potential, and not DFT (109 atoms): 3 s on one shared H100.", "search for poses with the learned potential PET-MAD-S 1.6.0 and D3 (109 atoms): 380 s on 16 vCPUs (AMD EPYC).", "r²SCAN+rVV10 first steps from several poses in the DFT code, 2 runs (109 atoms): 3,600 to 5,859 s each on 8 vCPUs (AMD EPYC).", "r²SCAN+rVV10 relaxation, 4 runs (109 atoms): 993 to 1,809 s each on 8 vCPUs (AMD EPYC, Intel Xeon).", "r²SCAN+rVV10 forces at displaced structures, for vibrations, in the DFT code (109 atoms): 1,738 s on 8 vCPUs (AMD EPYC).", "run in the DFT code that needed more memory, 2 runs: 5,183 to 6,803 s each on 16 vCPUs (AMD EPYC).", "r²SCAN+rVV10 single point (109 atoms): 3,543 s on 32 vCPUs (AMD EPYC).", "r²SCAN+rVV10 single point, 2 runs (109 atoms): 6,075 to 7,050 s each on 16 vCPUs (AMD EPYC).", "run in the DFT code that needed more memory, 3 runs: 221 to 1,082 s each on 8 vCPUs (AMD EPYC).", "rev-vdW-DF2 relaxation (109 atoms): 367 s on 8 vCPUs (AMD EPYC).", "rev-vdW-DF2 single point (109 atoms): 130 s on 8 vCPUs (AMD EPYC).", "vdW-DF2 relaxation (109 atoms): 369 s on 16 vCPUs (AMD EPYC).", "vdW-DF2 single point (109 atoms): 280 s on 8 vCPUs (Intel Xeon)."]}